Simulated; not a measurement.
{"formula": "PbHfGe2O7", "space_group": "C2", "property": "refractive index and optical absorption", "method": {"name": "r²SCAN by independent particles, moved to HSE06's gap, without excitons, local fields, phonons or spin–orbit coupling", "program": "dft", "known_error": "In our tests on 54 crystals with direct gaps over 1.2 eV, it missed the refractive index measured below the gap by 3% on average, while Abbe numbers were about a quarter too high, and absorption near the edge was often only half the measured."}, "notes": ["If p, d or f levels of Pb form a band edge, spin–orbit coupling mixes them, which can brighten a weak or forbidden transition, though not one that parity forbids, and can shrink the spread between polarisations.", "The onsets share the error of HSE06's gap. In our tests on 56 compounds of Tl, Pb or Bi, HSE06 without spin–orbit coupling missed the measured gap by 0.5 eV on average, and was usually too wide.", "Coordinates of k are in the reciprocal axes of the conventional cell.", "The remaining notes are on the crystal's structure and ground state.", "The gap in r²SCAN is typically 20 to 30% too narrow, by our tests.", "With spin–orbit coupling a gap in r²SCAN is usually too narrow, so it needn't be nearer the real one than the gap without."], "caution": "Some of these results are doubtful; see the notes after them.", "structure": {"cell": {"a": 7.247, "b": 8.8, "c": 4.863, "beta": 100.04}, "sites": [["Pb", "2a", 0, 0, 0], ["Hf", "2a", 0, 0.5949, 0], ["Ge", "4c", 0.2163, 0.2736, 0.4296], ["O", "2b", 0, 0.1994, 0.5], ["O", "4c", 0.1267, 0.7809, 0.2568], ["O", "4c", 0.1758, 0.4403, 0.2326], ["O", "4c", 0.2069, 0.6292, 0.77]], "relaxed_in": "r²SCAN", "starting_structure": "a calculated one from the Open Quantum Materials Database"}, "values": {"refractive_index_at_long_wavelengths": 1.95, "electronic_permittivity": 3.79, "refractive_index_at_589_nm": 1.99, "refractive_index_at_589_nm_by_polarisation": {"at 9° from c": 1.95, "along b": 2.0, "nearly perpendicular to the bc plane": 2.02}, "birefringence_at_long_wavelengths": 0.064, "birefringence_at_589_nm": 0.068, "abbe_number": 34, "onset_of_direct_absorption_at_1_per_μm_eV": 4.86, "onset_above_band_gap_eV": 0.05, "onset_of_direct_absorption_at_10_per_μm_eV": 5.29, "direct_absorption_at_589_nm_per_μm": 0, "efficiency_of_an_ideal_solar_cell_0.5_μm_thick_by_direct_absorption_percent": 0.0}, "ground_state": {"method": "r²SCAN", "program": "dft", "energy_above_hull_meV_per_atom": 32, "magnetic_order": "none"}, "notes_on_the_results": {"notes": ["Every transition is moved up by 0.80 eV, which makes the least direct gap 4.85 eV, as in HSE06. The band gap in HSE06 is 4.81 eV, and without phonons nothing is absorbed between the two.", "The transition across r²SCAN's least direct gap, at the zone-boundary point k = (0, 0, 0.5), is weak: its Kane energy 2|p|²/m is 0.97 eV, as a mean over polarisations. The first transition at that point whose mean Kane energy is 1 eV or more lies 1.66 eV higher.", "Some polarisation reaches 1 per μm at 4.85 eV, and at 5.14 eV all of them do, a spread of 0.30 eV. The first polarisation lies nearly perpendicular to the ab plane and the last at 4° from a, 79° apart.", "Up to 12 eV, the mean ε₂, smoothed by 0.1 eV, has peaks of 2.1 at 5.5 eV, 4.9 at 7.0 eV and 5.5 at 8.2 eV.", "Spin–orbit coupling, which is left out, narrows the least direct gap by 0.29 eV, and may move the onsets by as much."]}, "run_times": {"this_property": ["HSE06 single point with band energies (11 atoms, 36 k-points, bands at 6 k-points): 21 s on 16 vCPUs (AMD EPYC).", "r²SCAN single point with independent-particle optics (11 atoms, 120 k-points, 60-point k-mesh for the optics, 94 bands, k·p interpolation between the k-points): 63 s on 4 vCPUs (Intel Xeon).", "r²SCAN single point with independent-particle optics (11 atoms, 120 k-points, 1 k-point for the optics, 25 empty bands): 17 s on 4 vCPUs (AMD EPYC).", "Together these used 11 vCPU-minutes."]}}